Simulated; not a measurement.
{"formula": "Tl2ScPaSe4", "space_group": "P2/m", "property": "band gap", "method": {"name": "HSE06, without phonons or spin–orbit coupling", "program": "dft", "known_error": "In our tests HSE06 left no gap in two magnets that are measured to have one of about 1 eV or more."}, "notes": ["The calculation keeps the crystal's symmetry, so it could miss a gap that needs orbitals or charges to order, or atoms to pair.", "The remaining notes are on the crystal's structure and ground state.", "Few compounds of Pa have been made, so a missing competing phase is likelier than usual.", "A partly filled 5f shell has several states in r²SCAN, and a calculation can end in one that is up to 0.1 eV per atom above the lowest, with another gap and another ranking of the magnetic orders.", "r²SCAN puts the filled 5f levels of protactinium too high and the empty ones too low, which can close a gap, and then makes its magnetic order unreliable.", "r²SCAN+rVV10 can give a metal moments that are too large, or that the real one lacks, and can choose the wrong order."], "caution": "Some of these results are doubtful; see the notes after them.", "structure": {"cell": {"a": 7.018, "b": 3.958, "c": 8.184, "beta": 105.33}, "sites": [["Tl", "1a", 0, 0, 0], ["Tl", "1e", 0.5, 0.5, 0], ["Sc", "1f", 0, 0.5, 0.5], ["Pa", "1g", 0.5, 0, 0.5], ["Se", "2m", 0.2192, 0, 0.6967], ["Se", "2n", 0.2503, 0.5, 0.29]], "relaxed_in": "r²SCAN+rVV10", "starting_structure": "a calculated one from the Alexandria database"}, "values": {"band_gap_eV": 0.0}, "ground_state": {"method": "r²SCAN+rVV10", "program": "dft", "energy_above_hull_meV_per_atom": 68, "band_gap_eV": 0.0, "band_gap_with_spin_orbit_eV": 0.0, "magnetic_order": "ferromagnetic", "kind_of_order_is_decided_in_this_method": false}, "notes_on_the_results": {"notes": ["It isn't counted as a half-metal in HSE06: the minority spin has a gap of 1.61 eV, but the Fermi level lies at or beyond its upper edge.", "HSE06's state is the lower of two that were found with the d or f orbitals filled differently, by 9 meV per atom.", "The remaining notes are on the crystal's structure and ground state.", "The ground state's moments on protactinium are the spins alone, without the orbital moments that spin–orbit coupling brings. The real moments on protactinium, and their order, may be quite different, or they may vanish.", "The magnetic order is undecided, since the lowest states are too close to rank with confidence.", "Spin–orbit coupling takes the ground state's density of states at the Fermi level from 0.42 to 0.53 per eV per atom."]}, "run_times": {"this_property": ["HSE06 single point with band energies, 2 runs (8 atoms, 72 k-points, bands at 9 k-points, spin-polarised): 10 to 15 min each on 16 vCPUs (Intel Xeon).", "PBEsol+U single point, 3 runs (8 atoms, 12 k-points, spin-polarised): 16 to 30 s each on 4 vCPUs (Intel Xeon), summing to 64 s.", "PBEsol+U search for the lowest filling of the orbitals (8 atoms, 12 k-points, spin-polarised, light settings): 3.5 min on 4 vCPUs (Intel Xeon).", "Together these used 7.2 vCPU-hours."]}}